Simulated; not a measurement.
{"formula": "Sb2TeSe2", "space_group": "R-3m", "property": "large polarons", "method": {"name": "r²SCAN+rVV10, by Fröhlich's model and Feynman's solution of it, from the band masses, the Born charges and the vibrations at Γ, with the response to a field in r²SCAN", "program": "dft", "known_error": "In our tests on six simple semiconductors and halides, the electrons' coupling lay within 20% of the value that follows from measurements in five (listed by Devreese, arXiv:cond-mat/0004497) and was half of it in CuCl (whose measured phonon we took from memory), and holes, edges of d or f bands and compounds of Pb, Bi or Po weren't tested."}, "notes": ["Spin–orbit coupling is left out. Where the edge is made of the p, d or f levels of Sb or Te or Se, it can change a mass severalfold, and the other values change with the mass.", "Masses are in electron masses, at the polar phonons' energy from each band edge, and α is the Fröhlich coupling. The model leaves out short-range forces, which can trap a carrier whatever its α.", "Here k is in the reciprocal vectors of the cell that is given.", "The remaining notes are on the crystal's structure and ground state.", "The ground state's two gaps alone don't show whether spin–orbit coupling has inverted the bands.", "Without spin–orbit coupling, a narrow gap in r²SCAN+rVV10 of a compound of Sb, Te, Hg or Tl can be too wide as well as too narrow.", "With spin–orbit coupling a gap in r²SCAN+rVV10 is usually too narrow, unless the bands are inverted, so it needn't be nearer the real one than the gap without."], "caution": "Some of these results are doubtful; see the notes after them.", "values": {"electron_frohlich_coupling": 0.31, "electron_polaron_binding_meV": 5.4, "electron_polaron_mass_m_e": 0.12, "hole_frohlich_coupling": 0.498, "hole_polaron_binding_meV": 8.6, "hole_polaron_mass_m_e": 0.32, "mean_longitudinal_polar_phonon_meV": 18}, "structure": {"cell": {"a": 4.117, "c": 29.586}, "sites": [["Sb", "6c", 0, 0, 0.403], ["Te", "3a", 0, 0, 0], ["Se", "6c", 0, 0, 0.2131]], "relaxed_in": "r²SCAN+rVV10", "starting_structure": "a calculated one from the Materials Project"}, "ground_state": {"method": "r²SCAN+rVV10", "program": "dft", "energy_above_hull_meV_per_atom": 47, "magnetic_order": "none"}, "notes_on_the_results": {"notes": ["ε∞ is 27.27 and ε₀ is 248, and 1/ε∞ − 1/ε₀, as a mean over directions, is 0.0318. The longitudinal polar modes that screen most lie between 12 and 22 meV.", "Electrons, at a point near k = (0, 0.12, 1.22): the conductivity mass is 0.11, and α uses ⟨√m⟩² = 0.12. Summed over the polar modes, α is 0.31, and with a mean phonon of 17 meV the length √(ħ/2mω) is 43.4 Å. The polaron is bound by 5.4 meV, and its mass is 0.12. Another valley, 0.08 eV further from the gap, is left out.", "Holes, at Γ: the conductivity mass is 0.29, and α uses ⟨√m⟩² = 0.30. Summed over the polar modes, α is 0.50, and with a mean phonon of 17 meV the length √(ħ/2mω) is 27.0 Å. The polaron is bound by 8.6 meV, and its mass is 0.32. Another valley, 0.11 eV further from the gap, is left out.", "With so narrow a calculated gap, ε∞ and a light band's mass can be far off, and the polarons' values with them.", "Spin–orbit coupling may invert the bands, and these values, which leave it out, could then be far off.", "The remaining notes are on the crystal's structure and ground state.", "Another structure of this formula, one from the Materials Project in space group R3m, lies 38 meV per atom below the crystal."]}, "run_times": {"this_property": ["r²SCAN+rVV10 finite-difference Γ-point phonons with their ground state, 2 runs (5 atoms): 63 s (338 k-points) and 79 s (1,058 k-points) on 16 vCPUs (AMD EPYC).", "r²SCAN DFPT permittivity and Born charges with their ground state (5 atoms, 338 k-points, 8,112-point k-mesh for the field's response in a reduced basis): 28 min on 32 vCPUs (Intel Xeon).", "r²SCAN+rVV10 single point with band energies (5 atoms, 200 k-points, bands at 197 k-points): 6 s on 16 vCPUs (AMD EPYC).", "r²SCAN+rVV10 single point with band energies, 8 runs (5 atoms, 200 k-points): from 11 s (bands at 1 k-point) to 18 s (bands at 56 k-points) on 4 vCPUs (Intel Xeon), summing to 97 s.", "Together these used 16 vCPU-hours."]}}